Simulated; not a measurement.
{"formula": "Nb8V2W", "space_group": "C2/m", "property": "electric field gradients and quadrupole couplings", "method": {"name": "r²SCAN", "program": "dft", "known_error": "In our tests on 74 crystals, none a known magnet or with a U, 83 quadrupole couplings lay typically 10% from the measured ones, but small ones can be far off, and in four salts with nearly degenerate d orbitals Fe's Mössbauer splittings were mostly 1.6 to 3 times too large."}, "notes": ["The gradients are for atoms at rest. Vzz is the tensor's principal value of largest size. A coupling is the size of eQVzz/h, for the isotope's tabulated quadrupole moment Q (Stone, IAEA, INDC(NDS)-0833, 2021). A site's number counts its element's sites in the structure's order.", "Spin–orbit coupling is left out, which can move the gradients at and beside W. In our tests it moved some heavy elements' by next to nothing, and Bi's in Bi₂Se₃ by over half.", "We haven't compared a gradient at W with measurement, so the known error doesn't cover it.", "The gradients are those of the magnetic state, whose order, uneven filling of the orbitals or slight distortion can give a site a gradient or an asymmetry that the structure's symmetry forbids. Where it makes a site's atoms differ, the largest is given. An NQR line leaves out the hyperfine field of that order, which would split it.", "The remaining notes are on the crystal's structure and ground state.", "A non-collinear magnetic order, of which none was calculated, may be lower.", "r²SCAN can give a metal moments that are too large, or that the real one lacks, and can choose the wrong order."], "caution": "Some of these results are doubtful; see the notes after them.", "structure": {"cell": {"a": 15.343, "b": 4.539, "c": 5.415, "beta": 89.65}, "sites": [["Nb", "4i", 0.0933, 0, 0.4462], ["Nb", "4i", 0.1828, 0, 0.9035], ["Nb", "4i", 0.3609, 0, 0.8149], ["Nb", "4i", 0.4541, 0, 0.2674], ["V", "4i", 0.2725, 0, 0.3687], ["W", "2a", 0, 0, 0]], "relaxed_in": "r²SCAN", "starting_structure": "a calculated one from the Alexandria database"}, "values": {"sites": {"Nb1": {"Vzz_1e21_V_per_m2": -2.7, "asymmetry": 0.98, "isotope": "93Nb", "quadrupole_coupling_size_MHz": 20.9, "highest_NQR_line_MHz": 3.19}, "Nb2": {"Vzz_1e21_V_per_m2": 1.96, "asymmetry": 0.69, "Vzz_axis": "along b", "isotope": "93Nb", "quadrupole_coupling_size_MHz": 15.2, "highest_NQR_line_MHz": 2.43}, "Nb3": {"Vzz_1e21_V_per_m2": -1.34, "asymmetry": 0.46, "Vzz_axis": "at 79° to its shortest bond (to Nb)", "isotope": "93Nb", "quadrupole_coupling_size_MHz": 10.3, "highest_NQR_line_MHz": 1.69}, "Nb4": {"Vzz_1e21_V_per_m2": 1.11, "asymmetry": 0.72, "Vzz_axis": "towards a neighbouring Nb", "isotope": "93Nb", "quadrupole_coupling_size_MHz": 8.61, "highest_NQR_line_MHz": 1.37}, "V": {"Vzz_1e21_V_per_m2": -0.55, "asymmetry": 0.99, "isotope": "51V", "quadrupole_coupling_size_MHz": 0.695, "highest_NQR_line_MHz": 0.133}, "W": {"Vzz_1e21_V_per_m2": -4.16, "asymmetry": 0.09}}}, "ground_state": {"method": "r²SCAN", "program": "dft", "energy_above_hull_meV_per_atom": 53, "magnetic_order": "antiferromagnetic"}, "notes_on_the_results": {"notes": ["At Nb4, a coarser mesh of k-points changes the gradient by 6%.", "By Löwdin's projections, Nb1's d orbitals hold 4.41 electrons, and dxy + dx²−y² − (dxz + dyz)/2 − dz² is +0.04, with z along the axis of Vzz; Nb2's d orbitals hold 4.40 electrons, and dxy + dx²−y² − (dxz + dyz)/2 − dz² is −0.01, with z along the axis of Vzz; Nb3's d orbitals hold 4.44 electrons, and dxy + dx²−y² − (dxz + dyz)/2 − dz² is +0.06, with z along the axis of Vzz. These counts move charge from anions to cations, so they compare only between sites with like neighbours, and to about 0.03 electron. A positive imbalance makes Vzz more positive, but uneven p orbitals, which aren't counted, often outweigh it.", "At V and W, a coarser mesh of k-points may change the gradient by up to a quarter, or by 0.04 × 10²¹ V/m² where it is small.", "Where the asymmetry is near 1, Vzz's sign and axis say little."]}, "run_times": {"this_property": ["r²SCAN single point with electric field gradients, 2 runs (22 atoms, spin-polarised): 2.9 min (288 k-points) and 5.1 min (576 k-points) on 16 vCPUs (AMD EPYC).", "r²SCAN single point (22 atoms, 288 k-points, spin-polarised): 2.9 min on 16 vCPUs (AMD EPYC).", "Together these used 2.9 vCPU-hours."]}}